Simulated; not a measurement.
{"formula": "Cs3Ag2F9", "space_group": "P-3m1", "property": "orbital make-up of the electronic states", "method": {"name": "r²SCAN, with Löwdin's projections of the states", "program": "our DFT code", "known_error": "In our tests on 61 crystals, our DFT code and VASP agreed within 0.05 eV on a centre and 1 point on a share nine times in ten, but another choice of orbitals often changes a share by 10 to 60% of itself, and typically moves a centre by 0.1 eV, or by 0.3 for an early metal's d and 0.7 for a metal's p."}, "notes": ["Our DFT code projects the states on free atoms' orbitals, made orthogonal by Löwdin's method, and our own script averages over energy, so counts and shares are approximate.", "A shell's centre is the mean energy of the middle 80% of its filled states, over all its element's atoms, and its marks are the means around their 10% and 90% points. Its count includes its share of the bonds, so a formally empty shell has one too.", "What a shell has below the lowest energy that is counted, as in the 2s bands of N, O and F, is left out, so its count can be short.", "Energies are from the valence-band top, and states are counted down to −12 eV, or −17 for Cs 5p. A shell may have gaps between its marks, so its centre is a mean and needn't be a level. Weight in a distant band can pull a mark far out, and the centre too.", "The shares of the highest filled and the lowest empty state are means over any states that are degenerate with them. Those within 0.3 eV can differ, since a flatter band nearby can outweigh that state.", "The rest of the states lies in shells that aren't named, such as most elements' outer s, or in no orbital, as between the atoms. Most metals' empty p shells aren't projected on, so their neighbours' counts and shares take in part of that weight.", "The empty d shell of Cs isn't projected on, so the other atoms' shares take in part of that weight.", "These states are calculated without spin–orbit coupling, which would split Cs 5p.", "The remaining notes are on the crystal's structure and ground state.", "r²SCAN can choose the wrong magnetic order, or give one to a crystal that really has none."], "caution": "The crystal's structure or ground state is in some doubt; see the notes after the results.", "values": {"filled_shells": {"Cs 5p": {"electrons_per_atom": 6.0, "centre_eV": -4.81, "lower_mark_eV": -5.3, "upper_mark_eV": -3.3}, "Ag 4d": {"electrons_per_atom": 9.0, "centre_eV": -3.33, "lower_mark_eV": -5.5, "upper_mark_eV": -0.6}, "F 2p": {"electrons_per_atom": 5.6, "centre_eV": -2.01, "lower_mark_eV": -4.6, "upper_mark_eV": -0.7}}, "shares_within_0.3_eV_of_the_valence_band_top_percent": {"F 2p": 61, "Ag 4d": 36, "the rest": 2}, "shares_within_0.3_eV_of_the_conduction_band_bottom_percent": {"F 2p": 52, "Ag 4d": 45, "the rest": 3}, "shares_of_the_highest_filled_state_percent": {"F 2p": 60, "Ag 4d": 37, "the rest": 2}, "shares_of_the_lowest_empty_state_percent": {"F 2p": 50, "Ag 4d": 46, "the rest": 4}}, "structure": {"cell": {"a": 6.258, "c": 7.91}, "sites": [["Cs", "1a", 0, 0, 0], ["Cs", "2d", "1/3", "2/3", 0.3618], ["Ag", "2d", "1/3", "2/3", 0.8529], ["F", "3e", 0.5, 0, 0], ["F", "6i", 0.1811, 0.8189, 0.7032]], "relaxed_in": "r²SCAN", "starting_structure": "a calculated one from the Alexandria database"}, "ground_state": {"method": "r²SCAN", "program": "our DFT code", "energy_above_hull_meV_per_atom": 25, "magnetic_order": "antiferromagnetic"}, "notes_on_the_results": {"notes": ["The highest energy at which Cs 5p holds most of the states is −4.48 eV, and the next band begins 0.15 eV above that.", "The remaining notes are on the crystal's structure and ground state.", "Without a U, the gap in r²SCAN of a compound with moments on an open d shell can be several times too narrow."]}, "run_times": {"this_property": ["Our DFT code, r²SCAN single point with density of states (14 atoms, 100 k-points, 700-point k-mesh for the density of states, spin-polarised): 84 s on 16 vCPUs (Intel Xeon)."]}}